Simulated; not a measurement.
{"conductor": "CuAl2 (θ phase)", "boundary": "(211) twin boundary", "disorientation_deg": 68, "guest": "Ag in place of Cu", "series": ["The resistance that guests add to the (211) twin boundary of CuAl2 (θ phase)", "The resistance that Ag adds to conductors' grain boundaries"], "method": "Landauer transmission at zero bias between two semi-infinite perfect crystals, from plane-wave PAW DFT in our DFT code, in r²SCAN, PBEsol and LAK (the meta-GGA of Lebeda, Aschebrock and Kümmel), all on one structure. The junction's potential comes from a slab of 120 atoms, with about 15 Å or more of each crystal, k-points that span 38 Å or more, a Gaussian smearing of 0.1 eV and no search for lower electronic states. Each crystal's potential comes from a bulk run of its own. The plane waves fade out smoothly around 450 eV in r²SCAN, 360 eV in PBEsol and 570 eV in LAK. The conductance per area, G, is averaged over the electrons' energies at 300 K, with the atoms at rest, and is summed over 1,301 inequivalent k-points in r²SCAN, which the program refined. With G₁ and G₂ the perfect crystals' ballistic conductances, the specific resistance is 1/G − (1/G₁ + 1/G₂)/2, a formula that takes the arriving electrons' directions to be randomised. 1 fΩ m² is 10⁻¹⁵ Ω m². Those sizes and methods are of the cell with 2.71 guests per nm². The clean boundary has the same cutoffs, in its own repeat.", "structure_found_by": "The clean boundary is flat, ordered and at 0 K. 873 trials on interatomic potentials, ranked by the learned potential PET-MAD, proposed its forms, at the crystal's own composition. r²SCAN relaxed the best in a periodic bicrystal, whose boundaries are about 14 Å apart, and this is the lowest that ended soundly, or the simplest that ties with it. It was then set between two perfect crystals at r²SCAN's lattice, which were held at the offset of that bicrystal's grains, and r²SCAN relaxed the 19 Å between them again, in a slab with about 7 Å or more of each. At 1.36 guests per nm², a learned potential proposed the guest's sites, r²SCAN relaxed 6 of them, and the lowest sound one was taken. Each denser cell starts from that site in a smaller repeat, with no new search, so it needn't be the lowest form at its coverage, and whether it would form wasn't calculated. Every cell was relaxed as a bicrystal with guests at one of its two boundaries, whose grains could part and slide, and then between perfect crystals as the clean one was. The guests are an ordered array, and not a random one. The dilute guest had no moment over 0.1 μB, so no cell has spin.", "tests": "On 15 ordered grain boundaries in 11 conductors, 25 Å of each crystal in the slab changed the resistance by at most 0.5%. Relaxing a region about 10 Å thicker around each of those boundaries changed its resistance by at most 2%. As a second code, SIESTA with TBtrans repeated 200 of our smaller ordered boundaries in PBEsol, on the same structures and by the same formula. Of those, 95 had a guest, and 183 were drawn at random. It gave no result on 2 more. Our DFT code's whole resistance differed from SIESTA's by a median 1.3%, and by at most 20%. In seven null tests, in which the guest was the host's own atom in a shaken supercell, the resistance came within 1.5% of the clean boundary's, and our margin for a real change is twice that. Without the refined run, what the guests add in the main method moved by a median 0.2% of the clean boundary's resistance, and by at most 3%, in 51 cells of 19 cases. A null test at copper's coherent twin was then 3.6% off, so without that run the margin is 7% at a boundary that reflects under a tenth.", "lab_check": "We found no usable measurement of what a known amount of an impurity adds to a boundary's resistance. On elemental metals' clean boundaries this method missed its lab check, as in earlier studies, since real polycrystals resisted up to several times as much.", "doubts": ["Some of these results are doubtful; see the notes after them."], "the_dilute_site": {"about": "In r²SCAN, PBEsol and RPBE, on r²SCAN's structures, scaled to each method's lattice, at a fixed length and at 0 K. A negative energy favours the boundary over the guest's lowest such site in the bulk. In 20 tests, twice the area moved such an energy by about 0.04 eV on average (3 to 6% of the mean size), and by 0.2 eV at most. The lab check above isn't of these energies.", "sort": "in place of Cu", "distance_from_the_boundary's_plane_A": 0.72, "segregation_energy_eV": {"r²SCAN": -0.17, "PBEsol": -0.14, "RPBE": -0.14}}, "by_coverage": [{"guests_per_nm2": 1.36, "guests'_spacing_along_their_rows_and_between_those_A": [8.4, 8.8], "doubts": ["Some of these results are doubtful; see the notes after them."], "results": {"r²SCAN": {"specific_resistance_fOhm_m2": 0.911, "conductance_per_fOhm_m2": 0.5095, "perfect_crystal's_ballistic_conductance_per_fOhm_m2": 0.951, "percent_of_channels_reflected": 46.4, "program's_estimate_of_the_k_sum's_error_in_the_conductance_percent": 0.8}, "PBEsol": {"specific_resistance_fOhm_m2": 0.87, "conductance_per_fOhm_m2": 0.5307, "perfect_crystal's_ballistic_conductance_per_fOhm_m2": 0.986, "percent_of_channels_reflected": 46.2, "program's_estimate_of_the_k_sum's_error_in_the_conductance_percent": 0.7}, "LAK": {"specific_resistance_fOhm_m2": 0.943, "conductance_per_fOhm_m2": 0.4963, "perfect_crystal's_ballistic_conductance_per_fOhm_m2": 0.932, "percent_of_channels_reflected": 46.8, "program's_estimate_of_the_k_sum's_error_in_the_conductance_percent": 0.8}}, "clean_boundary's_specific_resistance_fOhm_m2": {"r²SCAN": 0.914, "PBEsol": 0.867, "LAK": 0.948}, "added_resistance_fOhm_m2": {"r²SCAN": -0.003, "PBEsol": 0.004, "LAK": -0.005}, "added_as_percent_of_the_clean": {"r²SCAN": 0, "PBEsol": 0, "LAK": -1}, "agreement": "The change is within our margin of 3% in every method.", "in_r²SCAN": {"guest's_neighbours_within_1.25_times_its_shortest_bonds_A": {"Cu": [2.47, 2.53, 2.55], "Al": [2.62, 2.66, 2.67, 2.69, 2.71, 2.77, 2.91]}, "widening_over_the_clean_boundary_A": 0.08, "grains'_slide_from_the_start_A": 0.04, "largest_change_in_a_distance_under_3.5_A_from_the_start_A": 0.05, "guest's_Bader_charge_e": -1.48}, "notes_on_the_results": {"doubts": ["In r²SCAN and PBEsol and LAK this cell or the clean one lacks the second, refined self-consistent run, so their difference is less sure."]}}, {"guests_per_nm2": 2.71, "guests'_spacing_along_their_rows_and_between_those_A": [4.9, 7.6], "doubts": ["Some of these results are doubtful; see the notes after them."], "results": {"r²SCAN": {"specific_resistance_fOhm_m2": 0.932, "conductance_per_fOhm_m2": 0.5042, "perfect_crystal's_ballistic_conductance_per_fOhm_m2": 0.952, "percent_of_channels_reflected": 47.0, "program's_estimate_of_the_k_sum's_error_in_the_conductance_percent": 0.7}, "PBEsol": {"specific_resistance_fOhm_m2": 0.896, "conductance_per_fOhm_m2": 0.5238, "perfect_crystal's_ballistic_conductance_per_fOhm_m2": 0.987, "percent_of_channels_reflected": 46.9, "program's_estimate_of_the_k_sum's_error_in_the_conductance_percent": 0.7}, "LAK": {"specific_resistance_fOhm_m2": 0.962, "conductance_per_fOhm_m2": 0.4914, "perfect_crystal's_ballistic_conductance_per_fOhm_m2": 0.932, "percent_of_channels_reflected": 47.3, "program's_estimate_of_the_k_sum's_error_in_the_conductance_percent": 0.7}}, "clean_boundary's_specific_resistance_fOhm_m2": {"r²SCAN": 0.914, "PBEsol": 0.867, "LAK": 0.948}, "added_resistance_fOhm_m2": {"r²SCAN": 0.018, "PBEsol": 0.029, "LAK": 0.015}, "added_as_percent_of_the_clean": {"r²SCAN": 2, "PBEsol": 3, "LAK": 2}, "agreement": "The change is within our margin of 3% in some of the methods.", "in_r²SCAN": {"guest's_neighbours_within_1.25_times_its_shortest_bonds_A": {"Cu": [2.48, 2.56, 2.56], "Al": [2.63, 2.63, 2.66, 2.7, 2.73, 2.73, 3.01, 3.11]}, "widening_over_the_clean_boundary_A": 0.18, "grains'_slide_from_the_start_A": 0.12, "largest_change_in_a_distance_under_3.5_A_from_the_start_A": 0.2, "guest's_Bader_charge_e": -1.5}, "notes_on_the_results": {"doubts": ["In r²SCAN and PBEsol and LAK this cell or the clean one lacks the second, refined self-consistent run, so their difference is less sure."]}}], "the_boundary": {"about": "In r²SCAN, for the clean boundary in the periodic bicrystal. A bond joins unlike atoms within 3.2 Å. An atom is disturbed if its neighbours lie, as a root mean square, over a tenth of the shortest bond from their places in either grain.", "lattice_constants_A": [6.001, 6.001, 4.8], "energy_J_m2": 0.283, "excess_volume_A3_per_A2": 0.0, "repeat's_area_A2": 36.9, "the_boundary's_plane_is": "no mirror or glide plane", "disturbed_atoms_per_nm2": 35.2, "net_bonds_missing_per_nm2": 2.7, "shortest_distances_A": {"bicrystal": {"Al–Al": 2.63, "Al–Cu": 2.45, "Cu–Cu": 2.38}, "bulk": {"Al–Al": 2.7, "Al–Cu": 2.56, "Cu–Cu": 2.4}}}, "structure_at_2.71_guests_per_nm2": {"guest's_place_among_the_atoms_between_counted_from_0": 24, "repeat_in_the_plane_A": [[7.6847, 0.0, 0.0], [0.8445, 4.8015, 0.0]], "lower_crystal": {"fills_the_heights_below_A": 4.84, "vectors_A": [[0.8445, 4.8015, 0.0], [-7.6847, 0.0, 0.0], [-3.8423, -1.8753, 2.3425]], "atoms_A": [["Cu", 8.474, 4.679, 6.597], ["Cu", 6.975, 6.142, 7.768], ["Al", 12.313, 5.279, 8.301], ["Al", 6.978, 3.666, 8.406], ["Al", 9.969, 3.135, 7.98], ["Al", 9.321, 5.81, 8.726]]}, "atoms_between_A": [["Cu", 2.293, 3.221, 5.422], ["Al", 5.291, 0.22, 5.638], ["Al", 7.635, 2.354, 5.954], ["Al", 2.296, 0.745, 6.069], ["Al", 4.639, 2.894, 6.385], ["Cu", 8.482, 4.681, 6.604], ["Cu", 6.135, 1.354, 7.769], ["Al", 2.289, 3.132, 7.988], ["Al", 3.787, 0.489, 8.314], ["Al", 6.971, 3.679, 8.388], ["Al", 0.802, 0.996, 8.73], ["Cu", 4.627, 2.825, 8.937], ["Cu", 3.139, 4.262, 10.15], ["Al", 6.113, 1.292, 10.3], ["Al", 0.805, 3.39, 10.59], ["Al", 3.167, 1.789, 10.781], ["Al", 5.446, 3.997, 11.091], ["Cu", 0.787, 0.905, 11.29], ["Cu", 6.941, 2.47, 12.312], ["Al", 3.111, 4.146, 12.752], ["Al", 7.746, 4.77, 12.983], ["Al", 4.661, 1.696, 13.088], ["Al", 1.601, 1.971, 13.336], ["Cu", 5.421, 4.063, 13.688], ["Ag", 7.085, 2.515, 14.864], ["Al", 3.223, 0.667, 15.209], ["Al", 1.851, 3.433, 15.536], ["Al", 6.166, 0.187, 15.762], ["Al", 4.71, 2.824, 15.953], ["Cu", 0.938, 1.059, 16.159], ["Cu", 3.259, 4.384, 17.337], ["Al", 7.108, 2.592, 17.588], ["Al", 4.726, 0.447, 17.949], ["Al", 2.402, 2.057, 18.001], ["Al", 0.918, 4.733, 18.301], ["Cu", 4.754, 2.915, 18.511], ["Cu", 6.256, 1.458, 19.702], ["Al", 3.265, 4.456, 19.905], ["Al", 0.917, 2.315, 20.235], ["Al", 6.25, 3.928, 20.343], ["Al", 3.911, 1.784, 20.652], ["Cu", 0.921, 4.79, 20.858], ["Cu", 2.417, 3.323, 22.033], ["Al", 6.265, 1.531, 22.252], ["Al", 4.763, 4.19, 22.58], ["Al", 1.574, 0.995, 22.681], ["Al", 7.758, 3.662, 23.0], ["Cu", 3.917, 1.865, 23.217]], "upper_crystal": {"fills_the_heights_above_A": 23.799, "vectors_A": [[-0.8445, -4.8015, 0.0], [7.6847, 0.0, 0.0], [3.8423, 1.8753, 2.3425]], "atoms_A": [["Cu", 0.074, -0.012, 20.871], ["Cu", 1.573, -1.475, 22.042], ["Al", -3.766, -0.612, 22.576], ["Al", 1.569, 1.0, 22.68], ["Al", -1.422, 1.532, 22.255], ["Al", -0.774, -1.144, 23.001]]}}, "notes_on_the_results": {"doubts": ["Its disturbed atoms lie in separate layers, or spread over more than 9 Å, so it may include a fault beside the named boundary, and its values are those of the whole."]}, "run_times": ["r²SCAN relaxation between two leads, in our DFT code (84 atoms): 11 s on one H200.", "r²SCAN relaxation of a bicrystal and its third vector, in our DFT code, 2 runs (144 atoms): 71 to 108 s each on 32 vCPUs (AMD EPYC, AMD EPYC 9755).", "r²SCAN relaxation between two leads, in our DFT code, 2 runs (84 to 168 atoms): 54 to 181 s each on 32 vCPUs (AMD EPYC, Intel Xeon).", "r²SCAN transmission in our DFT code, 3 runs (120 to 240 atoms): 1,010 to 5,148 s each on 32 vCPUs (AMD EPYC, Intel Xeon).", "PBEsol transmission in our DFT code, 3 runs (120 to 240 atoms): 945 to 3,374 s each on 32 vCPUs (AMD EPYC, Intel Xeon).", "LAK transmission in our DFT code, 3 runs (120 to 240 atoms): 1,424 to 4,902 s each on 32 vCPUs (AMD EPYC).", "r²SCAN relaxation of a bicrystal and its third vector, in our DFT code, 2 runs (72 atoms): 87 to 166 s each on 16 vCPUs (Intel Xeon)."]}